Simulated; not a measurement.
{"formula": "Zn3InAlSe6", "space_group": "R3", "property": "Seebeck coefficient against doping and temperature", "of": {"carriers": "electrons"}, "method": {"name": "Boltzmann equation at a constant relaxation time, on r²SCAN's bands with spin–orbit coupling and without rVV10", "program": "The DFT code and BoltzTraP2 26.3.1", "known_error": "In our only tests with gaps over 1 eV in r²SCAN, on three oxides and TiCoSb, whose gaps reach 2.2 eV, it fell short of all 14 measured coefficients, typically by a third."}, "notes": ["BoltzTraP2 interpolated the bands from 104 k-points that symmetry leaves distinct, and misses further points near the edges by about 1 meV.", "Each mass is that of one parabolic band with as many electrons and the same conductivity or Seebeck coefficient.", "The values without an axis are for grains of all orientations side by side.", "While one sign of carrier conducts, the coefficient depends on how the relaxation time changes with energy, and not on its length. The second set of values has scattering in proportion to the density of states, which in doped crystals missed measurements by more, nearly always falling short, and sometimes had the wrong sign.", "Doping only moves the Fermi level in the static crystal's bands, which is crude at 10²¹ per cm³. Phonon drag and polarons are left out, and whether the crystal can be so doped or so heated isn't calculated.", "The remaining notes are on the crystal's structure and ground state.", "The gap in r²SCAN+rVV10 is typically 20 to 30% too narrow, by our tests."], "caution": "Some of these results are doubtful; see the notes after them.", "structure": {"cell": {"a": 6.89, "c": 19.522}, "sites": [["Zn", "9b", 0.0061, 0.3109, 0], ["In", "3a", 0, 0, 0.5004], ["Al", "3a", 0, 0, 0.1647], ["Se", "3a", 0, 0, 0.2904], ["Se", "3a", 0, 0, 0.6331], ["Se", "3a", 0, 0, 0.9451], ["Se", "9b", 0.0075, 0.3601, 0.4586]], "relaxed_in": "r²SCAN+rVV10", "starting_structure": "a calculated one, made by putting other elements into a structure from the Materials Project or the Crystallography Open Database and relaxing it with the learned potential PET-OMat"}, "values": {"net_doping_per_cm3": [1e+18, 1e+19, 1e+20, 1e+21], "seebeck_coefficient_microvolt_per_K": {"300 K": [-277, -110, -29, null], "600 K": [-368, -183, -60, null], "900 K": [-428, -237, -96, null]}, "seebeck_coefficient_with_scattering_by_density_of_states_microvolt_per_K": {"300 K": [-225, -70, -5, null], "600 K": [-310, -129, -13, null], "900 K": [-363, -173, -28, null]}, "seebeck_coefficient_by_axis_microvolt_per_K": {"a": {"300 K": [-276, -109, -29, null], "600 K": [-368, -182, -58, null], "900 K": [-426, -236, -96, null]}, "c": {"300 K": [-277, -110, -31, null], "600 K": [-370, -184, -62, null], "900 K": [-429, -239, -97, null]}}, "conductivity_over_relaxation_time_1e18_per_ohm_m_s": {"300 K": [0.15, 1.4, 9.7, null], "600 K": [0.13, 1.3, 9.3, null], "900 K": [0.12, 1.1, 8.3, null]}, "conductivity_over_relaxation_time_by_axis_1e18_per_ohm_m_s": {"a": {"300 K": [0.14, 1.3, 8.9, null], "600 K": [0.12, 1.2, 8.5, null], "900 K": [0.11, 1.1, 7.7, null]}, "c": {"300 K": [0.16, 1.5, 11, null], "600 K": [0.15, 1.4, 11, null], "900 K": [0.13, 1.3, 9.7, null]}}, "fermi_level_above_the_conduction_band_bottom_eV": {"300 K": [-0.01, 0.08, 0.34, null], "600 K": [-0.09, 0.05, 0.33, null], "900 K": [-0.19, 0.0, 0.29, null]}, "conductivity_mass_in_electron_masses": {"300 K": [0.19, 0.21, 0.29, null], "600 K": [0.21, 0.22, 0.3, null], "900 K": [0.24, 0.25, 0.34, null]}, "seebeck_mass_in_electron_masses": {"300 K": [0.18, 0.19, 0.21, null], "600 K": [0.19, 0.19, 0.22, null], "900 K": [0.2, 0.2, 0.25, null]}, "highest_power_factor_over_relaxation_time_1e10_W_per_m_K2_s": {"300 K": 1.7, "600 K": 4.5, "900 K": 9.7}, "doping_at_that_power_factor_per_cm3": {"300 K": 7e+18, "600 K": 2e+19, "900 K": 3e+20}, "seebeck_coefficient_at_that_power_factor_microvolt_per_K": {"300 K": -133, "600 K": -138, "900 K": -75}, "with_a_coefficient_of_at_least_100_microvolt_per_K": {"highest_power_factor_over_relaxation_time_1e10_W_per_m_K2_s": {"900 K": 8.0}, "doping_at_that_power_factor_per_cm3": {"900 K": 4e+19}, "seebeck_coefficient_at_that_power_factor_microvolt_per_K": {"900 K": -136}}, "gap_of_these_bands_eV": 1.81}, "ground_state": {"method": "r²SCAN+rVV10", "program": "dft", "energy_above_hull_meV_per_atom": 20, "magnetic_order": "none"}, "notes_on_the_results": {"notes": ["The bands have a gap of 1.81 eV, against a gap of 1.89 eV without spin–orbit coupling.", "Within 0.3 eV of their bottom, the conduction bands have minima at Γ (one valley).", "A null Seebeck coefficient at one doping is where the Fermi level would lie over 0.5 eV beyond the gap, which wasn't calculated.", "The highest power factor is sought among the dopings of 10¹⁷ to 10²¹ per cm³ that give the coefficient the carriers' own sign, and leave the Fermi level within 0.5 eV of the gap. At 900 K it is still rising at one of those limits. At 900 K its coefficient is under 100 μV/K in size, so the carriers' own conduction of heat would leave a poor thermoelectric."]}, "run_times": {"this_property": ["r²SCAN single point, 2 runs (11 atoms): 14 s (50 k-points) and 25 s (196 k-points) on 4 vCPUs (AMD EPYC).", "r²SCAN single point with band energies, 3 runs (11 atoms, 50 k-points): from 12 s (bands at 3 k-points) to 21 s (bands at 40 k-points) on 4 vCPUs (AMD EPYC), summing to 50 s.", "r²SCAN+SOC single point with band energies, 3 runs (11 atoms, 50 k-points): from 18 s (bands at 27 k-points) to 37 s (bands at 70 k-points) on 16 vCPUs (AMD EPYC), summing to 80 s.", "BoltzTraP2, band interpolation and Boltzmann transport (11 atoms, 14 bands, 104 irreducible k-points): 8 s on 4 vCPUs (AMD EPYC).", "BoltzTraP2, band interpolation and search for valleys (11 atoms, 14 bands, 104 irreducible k-points): 3 s on 4 vCPUs (Intel Xeon).", "Together these used 28 vCPU-minutes."]}}